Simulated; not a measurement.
{"formula": "BaFeN3", "space_group": "Cmcm", "property": "infrared spectrum", "method": {"name": "r²SCAN, from the harmonic vibrations at Γ and the Born charges, with those charges from Berry phases, and with the electronic permittivity in HSE06", "program": "dft", "known_error": "In our tests of r²SCAN on 200 measured infrared and Raman lines of 41 crystals, half of the frequencies were within 1.6% and nine in ten within 7%, soft ones worst, but no intensity was compared with a measurement; none of those tests was on a magnet."}, "notes": ["In our tests HSE06's electronic permittivity was 5% below the measured one in MnO, and 7 to 25% below PBEsol+U's in four oxides.", "By symmetry, the optical modes are 4Ag + 4B1g + B2g + 3B3g, seen in Raman spectra alone; 4B1u + 5B2u + 4B3u, seen in infrared spectra alone; and 2Au, seen in neither.", "Only a few kinds of bond are examined in naming a mode's motion, so it may also stretch others.", "The lines are at their harmonic, transverse frequencies, and a negative one is imaginary. Stability away from Γ wasn't calculated. Intensities are areas, averaged over directions and for a mole of the formula as it's written. A relative one has the largest as 100, and is null where symmetry forbids the line. Brackets give the direction of the field that is absorbed. Only the main shares of the kinetic energy are given.", "The remaining notes are on the crystal's structure and ground state.", "r²SCAN can choose the wrong magnetic order, or give one to a crystal that really has none."], "caution": "The crystal's structure or ground state is in some doubt; see the notes after the results.", "values": {"infrared_active_lines": 13, "strongest_line_cm-1": null, "as_calculated_for_the_unstable_structure": {"strongest_line_cm-1": 760, "its_intensity_km_per_mol": 1610, "total_intensity_km_per_mol": 5112, "highest_polar_longitudinal_frequency_cm-1": 1555, "lines": [{"frequency_cm-1": -99, "symmetry": "B3u (∥ a)", "relative_intensity": 77, "raman_active": false, "kinetic_energy": "N 97%", "motion": "turns N₂ groups"}, {"frequency_cm-1": 54, "symmetry": "B1g", "relative_intensity": null, "raman_active": true, "kinetic_energy": "Ba 88%"}, {"frequency_cm-1": 86, "symmetry": "B3g", "relative_intensity": null, "raman_active": true, "kinetic_energy": "Ba 97%"}, {"frequency_cm-1": 101, "symmetry": "Ag", "relative_intensity": null, "raman_active": true, "kinetic_energy": "Ba 97%"}, {"frequency_cm-1": 107, "symmetry": "B1u (∥ c)", "relative_intensity": 11, "raman_active": false, "kinetic_energy": "N 58%, Ba 21%, Fe 21%"}, {"frequency_cm-1": 110, "symmetry": "B3u (∥ a)", "relative_intensity": 0, "raman_active": false, "kinetic_energy": "Ba 39%, Fe 38%, N 23%"}, {"frequency_cm-1": 113, "symmetry": "B1g", "relative_intensity": null, "raman_active": true, "kinetic_energy": "Fe 52%, N 37%"}, {"frequency_cm-1": 137, "symmetry": "B1u (∥ c)", "relative_intensity": 0, "raman_active": false, "kinetic_energy": "N 64%, Ba 20%, Fe 16%"}, {"frequency_cm-1": 145, "symmetry": "B2u (∥ b)", "relative_intensity": 8, "raman_active": false, "kinetic_energy": "Ba 42%, Fe 35%, N 24%"}, {"frequency_cm-1": 157, "symmetry": "Au", "relative_intensity": null, "raman_active": false, "kinetic_energy": "N 100%"}, {"frequency_cm-1": 234, "symmetry": "B1g", "relative_intensity": null, "raman_active": true, "kinetic_energy": "N 96%", "motion": "turns N₂ groups"}, {"frequency_cm-1": 235, "symmetry": "B3g", "relative_intensity": null, "raman_active": true, "kinetic_energy": "N 89%", "motion": "shifts N₂ groups"}, {"frequency_cm-1": 261, "symmetry": "Ag", "relative_intensity": null, "raman_active": true, "kinetic_energy": "Fe 50%, N 47%"}, {"frequency_cm-1": 270, "symmetry": "B1u (∥ c)", "relative_intensity": 25, "raman_active": false, "kinetic_energy": "N 69%, Fe 31%"}, {"frequency_cm-1": 301, "symmetry": "B2g", "relative_intensity": null, "raman_active": true, "kinetic_energy": "N 100%", "motion": "turns N₂ groups"}, {"frequency_cm-1": 315, "symmetry": "B3g", "relative_intensity": null, "raman_active": true, "kinetic_energy": "Fe 89%"}, {"frequency_cm-1": 323, "symmetry": "Au", "relative_intensity": null, "raman_active": false, "kinetic_energy": "N 100%", "motion": "turns N₂ groups"}, {"frequency_cm-1": 346, "symmetry": "B3u (∥ a)", "relative_intensity": 11, "raman_active": false, "kinetic_energy": "N 100%"}, {"frequency_cm-1": 393, "symmetry": "B2u (∥ b)", "relative_intensity": 13, "raman_active": false, "kinetic_energy": "N 69%, Fe 31%", "motion": "shifts N₂ groups"}, {"frequency_cm-1": 410, "symmetry": "B2u (∥ b)", "relative_intensity": 1, "raman_active": false, "kinetic_energy": "N 95%"}, {"frequency_cm-1": 424, "symmetry": "Ag", "relative_intensity": null, "raman_active": true, "kinetic_energy": "N 52%, Fe 47%"}, {"frequency_cm-1": 451, "symmetry": "B1g", "relative_intensity": null, "raman_active": true, "kinetic_energy": "N 60%, Fe 40%", "motion": "shifts N₂ groups"}, {"frequency_cm-1": 460, "symmetry": "B3u (∥ a)", "relative_intensity": 1, "raman_active": false, "kinetic_energy": "N 62%, Fe 38%"}, {"frequency_cm-1": 760, "symmetry": "B1u (∥ c)", "relative_intensity": 100, "raman_active": false, "kinetic_energy": "N 91%", "motion": "stretches Fe–N"}, {"frequency_cm-1": 825, "symmetry": "B2u (∥ b)", "relative_intensity": 8, "raman_active": false, "kinetic_energy": "N 94%", "motion": "stretches Fe–N"}, {"frequency_cm-1": 1516, "symmetry": "B2u (∥ b)", "relative_intensity": 59, "raman_active": false, "kinetic_energy": "N 100%", "motion": "stretches N–N"}, {"frequency_cm-1": 1559, "symmetry": "Ag", "relative_intensity": null, "raman_active": true, "kinetic_energy": "N 100%", "motion": "stretches N–N"}]}}, "structure": {"cell": {"a": 4.163, "b": 12.613, "c": 5.78}, "sites": [["Ba", "4c", 0, 0.3789, 0.25], ["Fe", "4c", 0, 0.0868, 0.25], ["N", "4a", 0, 0, 0], ["N", "8g", 0.1478, 0.6785, 0.25]], "relaxed_in": "r²SCAN", "starting_structure": "a calculated one from the Alexandria database"}, "ground_state": {"method": "r²SCAN", "program": "dft", "energy_above_hull_meV_per_atom": 0, "magnetic_order": "antiferromagnetic"}, "notes_on_the_results": {"notes": ["No line or strength counts as a value, since the structure is unstable.", "The Born charges, as means over directions and each element's atoms, are 2.90 for Ba, 1.92 for Fe and −1.61 for N. A line's dipole needn't follow from the mean Born charges, since their principal values run from 0.95 to 3.78 for Fe and from −5.04 to −1.04 for N.", "An imaginary frequency means that in r²SCAN the crystal would distort along that vibration. Moving the atoms along the vibration at 99i cm⁻¹ would lower the space group to Ama2.", "The remaining notes are on the crystal's structure and ground state.", "Without a U, the gap in r²SCAN of a compound with moments on an open d shell can be several times too narrow."]}, "run_times": {"this_property": ["r²SCAN finite-difference Γ-point phonons with their ground state (10 atoms, 270 k-points, spin-polarised): 5.5 min on 16 vCPUs (Intel Xeon).", "r²SCAN single point with Berry-phase polarisation, 13 runs (10 atoms, 567 k-points, spin-polarised): 23 to 76 s each on 16 vCPUs (Intel Xeon), summing to 9.3 min.", "HSE06 single point (10 atoms, 48 k-points, spin-polarised): 57 s on 16 vCPUs (Intel Xeon).", "HSE06 DFPT permittivity and Born charges with their ground state (10 atoms, 48 k-points, further k-points of its own for the field's response, spin-polarised): 5.3 min on 32 vCPUs (Intel Xeon).", "Together these used 7.0 vCPU-hours."]}}